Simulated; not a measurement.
{"formula": "CaP6N12H4", "space_group": "Cmce", "property": "elastic stiffness", "method": {"name": "r²SCAN, from the stresses under strains of about 1% with the atoms relaxed, at 0 K", "program": "dft", "known_error": "In our tests of r²SCAN on semiconductors and insulators without moments, the bulk modulus was typically 6% from the measured one (167 crystals), and the shear modulus 4%, mostly too high (57)."}, "notes": ["The constants are the independent ones, in Voigt's notation, with x along a and y in the plane of a and b.", "The first three moduli are a polycrystal's, as Hill's means of Reuss's and Voigt's bounds, and they give the sound speeds and the Debye temperature. The hydrostatic bulk modulus is a single crystal's, in the limit of zero pressure. The minimum conductivity is Cahill's estimate of what vibrations alone would carry in the same solid fully disordered, at high temperature, and isn't the crystal's.", "An elastically stable crystal can still have unstable vibrations.", "The remaining notes are on the crystal's structure and ground state.", "The gap in r²SCAN is typically 20 to 30% too narrow, by our tests."], "structure": {"cell": {"a": 8.618, "b": 4.91, "c": 22.331}, "sites": [["Ca", "4a", 0, 0, 0], ["P", "8f", 0, 0.0816, 0.2869], ["P", "16g", 0.164, 0.0051, 0.5936], ["N", "8f", 0, 0.0998, 0.4311], ["N", "8f", 0, 0.0968, 0.7725], ["N", "16g", 0.1501, 0.009, 0.3307], ["N", "16g", 0.1946, 0.185, 0.0728], ["H", "16g", 0.2548, 0.001, 0.6904]], "relaxed_in": "r²SCAN", "starting_structure": "a calculated one from the Materials Project"}, "values": {"bulk_modulus_GPa": 104, "shear_modulus_GPa": 74.5, "young_modulus_GPa": 180, "poisson_ratio": 0.21, "elastically_stable": true, "elastic_constants_GPa": {"C11": 220, "C12": 70.8, "C13": 46.1, "C22": 249, "C23": 42.1, "C33": 170, "C44": 63.9, "C55": 60.6, "C66": 94.4}, "density_g_per_cm3": 2.8, "hydrostatic_bulk_modulus_GPa": 102, "bulk_modulus_bounds_GPa": [102, 106], "shear_modulus_bounds_GPa": [73.1, 75.8], "universal_anisotropy_index": 0.22, "bulk_over_shear_modulus": 1.4, "young_moduli_along_x_y_z_GPa": [193, 222, 157], "linear_compressibilities_along_x_y_z_per_TPa": [2.81, 2.46, 4.5], "longitudinal_sound_speed_km_per_s": 8.53, "transverse_sound_speed_km_per_s": 5.16, "mean_sound_speed_km_per_s": 5.7, "debye_temperature_K": 781, "minimum_lattice_thermal_conductivity_W_per_m_K": 2.2}, "ground_state": {"method": "r²SCAN", "program": "dft", "energy_above_hull_meV_per_atom": 0, "magnetic_order": "none"}, "run_times": {"this_property": ["r²SCAN relaxation in a fixed cell for the elastic constants, 7 runs (46 atoms, 40 k-points): from 16 s (3 steps) to 31 s (6 steps) on 16 vCPUs, summing to 3.1 min."]}}